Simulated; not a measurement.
{"formula": "Y5MgAu4", "space_group": "P4/mmm", "property": "electric field gradients and quadrupole couplings", "method": {"name": "r²SCAN", "program": "dft", "known_error": "These runs use's own PAW data, which differ from the ground state's."}, "notes": ["The gradients are for atoms at rest. Vzz is the tensor's principal value of largest size. A coupling is the size of eQVzz/h, for the isotope's tabulated quadrupole moment Q (Stone, IAEA, INDC(NDS)-0833, 2021). A site's number counts its element's sites in the structure's order.", "Spin–orbit coupling is left out, which can move the gradients at and beside Au. In our tests it moved some heavy elements' by next to nothing, and Bi's in Bi₂Se₃ by over half."], "caution": "Some of these results are doubtful; see the notes after them.", "structure": {"cell": {"a": 3.618, "c": 18.327}, "sites": [["Y", "1a", 0, 0, 0], ["Y", "2g", 0, 0, 0.1929], ["Y", "2g", 0, 0, 0.3844], ["Mg", "1d", 0.5, 0.5, 0.5], ["Au", "2h", 0.5, 0.5, 0.0968], ["Au", "2h", 0.5, 0.5, 0.2954]], "relaxed_in": "r²SCAN", "starting_structure": "a calculated one from the Alexandria database"}, "values": {"sites": {"Y1": {"Vzz_1e21_V_per_m2": null}, "Y2": {"Vzz_1e21_V_per_m2": null}, "Y3": {"Vzz_1e21_V_per_m2": 0.82, "asymmetry": 0.0}, "Mg": {"Vzz_1e21_V_per_m2": 0.33, "asymmetry": 0.0, "isotope": "25Mg", "quadrupole_coupling_size_MHz": 1.58, "highest_NQR_line_MHz": 0.475}, "Au1": {"Vzz_1e21_V_per_m2": 1.51, "asymmetry": 0.0, "Vzz_axis": "along c", "isotope": "197Au", "quadrupole_coupling_size_MHz": 19.9, "highest_NQR_line_MHz": 9.97}, "Au2": {"Vzz_1e21_V_per_m2": -5.96, "asymmetry": 0.0, "Vzz_axis": "along c", "isotope": "197Au", "quadrupole_coupling_size_MHz": 78.9, "highest_NQR_line_MHz": 39.4}}}, "ground_state": {"method": "r²SCAN", "program": "dft", "energy_above_hull_meV_per_atom": 62, "magnetic_order": "none"}, "notes_on_the_results": {"notes": ["In 10²¹ V/m², Vzz comes out as +0.06 (asymmetry 0.00) at Y1 and −0.18 (asymmetry 0.00) at Y2. That isn't given as a value, since it changes much with the k-points.", "At Au1, a coarser mesh of k-points changes the gradient by 6%.", "By Löwdin's projections in the DFT code, Au1's d orbitals hold 9.60 electrons, and dxy + dx²−y² − (dxz + dyz)/2 − dz² is 0.00, with z along the axis of Vzz; Au2's d orbitals hold 9.59 electrons, and dxy + dx²−y² − (dxz + dyz)/2 − dz² is 0.00, with z along the axis of Vzz. These counts move charge from anions to cations, so they compare only between sites with like neighbours, and to about 0.03 electron. A positive imbalance makes Vzz more positive, but uneven p orbitals, which aren't counted, often outweigh it.", "The gradient at Au1 and Au2 is less sure than the known error says. Those of linear gold(I) were 11 to 38% too small, and those of square-planar gold(III) up to 1.9 mm/s off, most of all where the measured one is near zero.", "At Y3 and Mg, a coarser mesh of k-points may change the gradient by up to a quarter, or by 0.04 × 10²¹ V/m² where it is small."]}, "run_times": {"this_property": ["r²SCAN single point with electric field gradients (10 atoms, 1,734 k-points): 86 s on 4 vCPUs (Intel Xeon).", "r²SCAN single point with electric field gradients on a coarser k-mesh as a check (10 atoms, 784 k-points): 30 s on 4 vCPUs (Intel Xeon).", "r²SCAN single point (10 atoms, 392 k-points): 35 s on 4 vCPUs (Intel Xeon).", "Together these used 10 vCPU-minutes."]}}